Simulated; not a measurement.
{"material": "amorphous SiO₂/largely crystalline HfO₂ with an oxide layer of 50% Pa and 50% Ta, at 3.6×10¹⁴ cations/cm²", "family": "thinner and thicker dipole layers between amorphous silica and largely crystalline hafnia", "design": {"dopant": "Ta", "codopant": "Pa", "share": 50, "cations": 4}, "added_cations_1e14_per_cm2": {"Pa": 1.81, "Ta": 1.81}, "method": "Learned potentials made this structure. NEP89 quenched the two films, and PET-MAD relaxed them, and then, with every mass set to 25 u, melted the middle of the stack at 5000 K, held it at 3200 K for 4.5 ps, cooled it to 1400 K in 9 ps and then to 100 K, and relaxed it. r²SCAN at 500 eV (PAW, Γ point, dipole correction) then relaxed it for up to 12 steps, towards 0.12 eV/Å. Atoms tagged 0 stayed where the potentials put them, and those tagged 2 moved as one body. The undoped stacks' and crystalline oxides' values were calculated beforehand in the DFT code, with the same PAW files. A threshold shift is the vacuum step of a blank, which is the same stack with a layer of HfO₂, less this stack's. The blank's layer has as many cations as this one. What HSE06 adds to the blank is taken from a blank with eight. No cell was tested for whether bonds still join the silica to the hafnia.", "check_against_measurements": "At this dose the method failed its check. With La, Al and Y, mean shifts from the blank were 0.165 V off, where predicting no shift gives 0.166, though the three came out in the measured order. From the stack with no layer, which wasn't the check's zero, they were 0.05 V off. The measured values were interpolated or scaled from other doses, and the other elements and quantities are unchecked at this one. No measured shift was compared for Pa. Measured with Ta alone, in other stacks: about +0.1 V from a cap of unknown dose (Sato et al., VLSI Symposium 2008).", "limits": "There is no silicon channel, gate metal or fixed charge, and the layer was put at the interface by hand. The potentials have no explicit long-range electrostatics. PET-MAD's energies favour large dipoles more than r²SCAN's do, so it probably exaggerates differences between layers. The slab's free faces can set its gap. The melt's height is fixed by an assumed volume for each oxide, which the added thickness mostly repeats.", "note": "This is one small glass. Its step scatters from glass to glass by 0.6 to 1.2 V, depending on the layer, so only the mean of many is a prediction. A state's shares are as the DFT code divides it among the atoms, and another division would give other shares.", "zero_of_the_shifts": "The blank only adds HfO₂ to HfO₂, which should shift nothing, yet its vacuum step lies 0.21 ± 0.05 V from that of the stack with no layer, for an unknown cause. So the zero of these shifts is unsure by about that much, and those from the blank were mostly more negative than the measured ones.", "threshold_shift_of_all_cells_V": {"mean": -0.216, "standard_error": 0.064, "cells": 125, "mean_from_the_stack_with_no_layer": -0.003}, "r2SCAN": {"vacuum_step_hafnia_less_silica_eV": -1.401, "slab_gap_eV": 3.27, "highest_filled_state_shares": {"O": 0.89, "Si": 0.0, "Hf": 0.03, "Pa": 0.08, "Ta": 0.0}, "lowest_empty_state_shares": {"O": 0.1, "Si": 0.0, "Hf": 0.01, "Pa": 0.86, "Ta": 0.02}, "threshold_shift_V": -0.464, "largest_force_left_eV_per_angstrom": 0.094, "dopants": {"Pa": {"effective_coordination_number": 3.39, "oxygen_bond_angstrom": 2.067, "share_of_its_oxygens_on_Si": 0.12, "share_of_its_oxygens_on_Hf": 0.75}, "Ta": {"effective_coordination_number": 4.92, "oxygen_bond_angstrom": 1.93, "share_of_its_oxygens_on_Si": 0.3, "share_of_its_oxygens_on_Hf": 0.7}}, "Si_O_Si_bridges": 43, "oxygens_on_one_Si": 10, "O_O_bonds": 0}, "structure_from_the_learned_potentials": {"cell_angstrom": [10.5, 10.5, 28.0], "elements": "O Si O O Si Si O O O O O Si O Si O Si O O Si O O O O Si Si O Si O Si O Si O O O Si Si O O Si O O O Si O Si O Si Si Si O O O Si Si O O O Si O O O O O O O Si O O O O O O O O O Hf Hf O O O O O O O O Hf O O O O O O O Hf O O O O O O Hf Hf O O O O Hf O Hf Hf O O O Hf Hf O O O O Hf O O O Hf O Hf O O O Hf Hf Hf O Hf O Hf O Hf Hf Hf Hf O O Hf O O O O Pa O Pa O Ta O Ta O O O", "tags": "10000011001001100010110110111100101010111001000100110000111000100000101021221112222212211222121221111221111112211112122111212222222222111122111111111111111111", "positions_angstrom": [[8.385, 9.372, 9.497], [5.124, 1.172, 6.117], [5.323, 3.706, 8.455], [8.865, 1.651, 5.82], [7.66, 2.62, 6.339], [10.136, 1.412, 6.79], [7.915, 1.895, 12.028], [3.615, 1.071, 9.988], [8.237, 4.099, 6.086], [4.528, 6.225, 8.461], [10.226, 9.185, 11.645], [8.641, 9.618, 7.947], [7.549, 8.554, 5.095], [2.134, 1.694, 12.954], [2.931, 2.614, 11.897], [0.167, 6.698, 8.481], [8.772, 8.165, 7.245], [3.753, 8.69, 8.922], [3.017, 10.159, 9.312], [9.89, 0.076, 7.668], [9.567, 3.352, 10.627], [5.516, 1.308, 12.733], [0.75, 8.021, 7.685], [9.827, 7.645, 11.402], [0.509, 10.444, 11.03], [2.434, 0.303, 7.981], [7.256, 8.774, 10.492], [8.143, 7.686, 11.353], [2.921, 2.565, 10.295], [10.095, 0.884, 10.068], [5.025, 7.752, 8.506], [9.002, 6.321, 5.277], [6.161, 1.825, 10.169], [10.246, 2.674, 7.819], [8.78, 3.292, 12.119], [6.013, 2.256, 8.652], [0.937, 0.866, 12.289], [3.163, 4.462, 7.058], [10.362, 2.418, 9.529], [2.5, 7.267, 17.803], [6.733, 10.024, 11.348], [3.552, 1.296, 5.737], [1.809, 5.321, 6.756], [7.319, 7.454, 17.16], [9.44, 5.14, 6.305], [1.423, 5.681, 8.308], [2.34, 0.419, 6.371], [5.381, 7.174, 14.164], [8.935, 7.883, 5.636], [7.305, 10.165, 7.222], [1.798, 9.772, 10.302], [6.129, 0.569, 15.356], [4.047, 4.688, 8.45], [1.264, 8.144, 6.136], [5.156, 1.198, 7.755], [0.493, 4.634, 6.035], [6.145, 7.984, 9.65], [6.592, 1.131, 11.555], [9.541, 2.964, 13.538], [9.471, 5.82, 7.782], [0.996, 1.225, 5.965], [10.416, 8.448, 5.232], [3.394, 4.045, 9.801], [2.024, 6.709, 5.889], [6.22, 2.295, 5.627], [6.49, 9.203, 6.174], [7.465, 2.416, 7.943], [5.609, 8.139, 7.03], [10.372, 7.074, 10.002], [2.268, 9.375, 5.848], [1.439, 2.56, 9.707], [5.518, 10.246, 5.44], [4.428, 5.027, 22.855], [3.086, 5.021, 18.976], [6.912, 10.276, 21.087], [8.387, 3.277, 22.474], [10.181, 8.335, 16.016], [3.135, 0.659, 13.716], [6.373, 5.947, 14.733], [1.662, 3.273, 21.088], [4.43, 8.525, 22.851], [6.909, 3.278, 21.091], [9.635, 3.285, 20.887], [4.43, 1.526, 22.852], [9.935, 6.715, 12.678], [5.797, 5.027, 21.382], [4.388, 10.278, 20.894], [4.708, 6.553, 16.849], [1.62, 2.812, 14.011], [1.662, 6.773, 21.09], [1.988, 1.521, 22.902], [9.682, 1.529, 22.84], [5.848, 5.293, 19.31], [0.549, 5.024, 21.373], [1.818, 3.016, 17.96], [7.242, 8.528, 22.902], [1.987, 5.021, 22.903], [8.453, 4.586, 18.413], [0.491, 1.45, 16.097], [0.237, 1.326, 19.16], [4.896, 10.342, 18.733], [0.552, 8.522, 21.371], [4.384, 6.779, 20.896], [0.357, 5.034, 19.27], [8.802, 8.561, 19.06], [10.27, 6.766, 17.223], [4.854, 4.844, 15.709], [6.755, 10.139, 17.859], [10.033, 3.234, 18.617], [0.552, 1.523, 21.37], [7.243, 1.526, 22.901], [3.541, 9.744, 17.178], [10.496, 3.933, 16.573], [9.204, 10.448, 18.436], [7.012, 9.198, 16.152], [1.988, 8.525, 22.902], [0.446, 9.642, 17.699], [6.911, 6.776, 21.092], [1.665, 10.274, 21.085], [4.444, 6.553, 18.827], [8.897, 9.997, 16.335], [7.419, 3.437, 15.498], [9.681, 5.029, 22.847], [1.86, 0.619, 17.538], [9.682, 8.525, 22.842], [8.388, 6.775, 22.475], [4.382, 3.282, 20.896], [9.635, 6.778, 20.886], [7.24, 5.026, 22.905], [3.133, 3.272, 22.48], [8.388, 10.275, 22.472], [5.8, 1.526, 21.38], [9.638, 10.277, 20.886], [3.135, 10.273, 22.478], [5.287, 8.522, 15.127], [1.505, 5.549, 17.713], [1.516, 8.341, 15.325], [3.325, 7.991, 16.072], [3.134, 6.772, 22.48], [5.8, 8.527, 21.38], [3.91, 3.063, 18.835], [5.549, 1.662, 19.305], [4.859, 3.651, 17.244], [7.954, 6.512, 13.264], [8.568, 7.871, 14.792], [8.721, 1.906, 17.706], [5.299, 8.421, 19.288], [3.896, 6.583, 14.416], [8.927, 2.357, 15.52], [6.169, 7.463, 12.807], [8.373, 6.566, 18.699], [3.17, 1.107, 18.927], [1.747, 3.065, 15.859], [4.648, 3.254, 14.472], [4.753, 1.421, 14.442], [2.57, 4.814, 16.034], [3.1, 1.718, 16.112], [7.995, 4.683, 12.395]]}, "structure_after_r2SCAN": {"cell_angstrom": [10.5, 10.5, 28.0], "elements": "O Si O O Si Si O O O O O Si O Si O Si O O Si O O O O Si Si O Si O Si O Si O O O Si Si O O Si O O O Si O Si O Si Si Si O O O Si Si O O O Si O O O O O O O Si O O O O O O O O O Hf Hf O O O O O O O O Hf O O O O O O O Hf O O O O O O Hf Hf O O O O Hf O Hf Hf O O O Hf Hf O O O O Hf O O O Hf O Hf O O O Hf Hf Hf O Hf O Hf O Hf Hf Hf Hf O O Hf O O O O Pa O Pa O Ta O Ta O O O", "tags": "10000011001001100010110110111100101010111001000100110000111000100000101021221112222212211222121221111221111112211112122111212222222222111122111111111111111111", "positions_angstrom": [[8.389, 9.364, 9.496], [5.124, 1.172, 6.117], [5.323, 3.706, 8.455], [8.865, 1.651, 5.82], [7.66, 2.62, 6.339], [10.136, 1.412, 6.79], [7.936, 1.841, 11.989], [3.631, 1.041, 9.982], [8.237, 4.099, 6.086], [4.528, 6.225, 8.461], [10.226, 9.164, 11.65], [8.641, 9.618, 7.947], [7.549, 8.554, 5.095], [2.184, 1.639, 12.907], [2.965, 2.589, 11.87], [0.167, 6.698, 8.481], [8.772, 8.165, 7.245], [3.753, 8.69, 8.922], [3.015, 10.146, 9.306], [9.89, 0.076, 7.668], [9.613, 3.319, 10.646], [5.52, 1.288, 12.707], [0.75, 8.021, 7.685], [9.841, 7.621, 11.41], [0.513, 10.412, 11.01], [2.434, 0.303, 7.981], [7.264, 8.749, 10.485], [8.158, 7.658, 11.333], [2.937, 2.54, 10.272], [10.1, 0.86, 10.057], [5.025, 7.752, 8.506], [9.002, 6.321, 5.277], [6.162, 1.804, 10.159], [10.246, 2.674, 7.819], [8.804, 3.23, 12.124], [6.013, 2.256, 8.652], [0.967, 0.832, 12.255], [3.163, 4.462, 7.058], [10.381, 2.392, 9.525], [2.516, 7.152, 17.735], [6.738, 9.992, 11.35], [3.552, 1.296, 5.737], [1.809, 5.321, 6.756], [7.324, 7.327, 17.097], [9.44, 5.14, 6.305], [1.423, 5.681, 8.308], [2.34, 0.419, 6.371], [5.345, 7.086, 14.05], [8.935, 7.883, 5.636], [7.305, 10.165, 7.222], [1.79, 9.737, 10.275], [6.231, 0.506, 15.248], [4.047, 4.688, 8.45], [1.264, 8.144, 6.136], [5.156, 1.198, 7.755], [0.493, 4.634, 6.035], [6.154, 7.965, 9.639], [6.595, 1.1, 11.54], [9.525, 2.869, 13.557], [9.471, 5.82, 7.782], [0.996, 1.225, 5.965], [10.416, 8.448, 5.232], [3.391, 4.031, 9.789], [2.024, 6.709, 5.889], [6.22, 2.295, 5.627], [6.49, 9.203, 6.174], [7.465, 2.416, 7.943], [5.609, 8.139, 7.03], [10.379, 7.064, 10.002], [2.268, 9.375, 5.848], [1.46, 2.512, 9.676], [5.518, 10.246, 5.44], [4.424, 4.88, 22.769], [3.104, 4.885, 18.894], [6.909, 10.129, 21.001], [8.384, 3.13, 22.388], [10.191, 8.229, 15.978], [3.184, 0.586, 13.641], [6.354, 5.872, 14.62], [1.659, 3.126, 21.002], [4.427, 8.378, 22.765], [6.906, 3.131, 21.006], [9.631, 3.138, 20.801], [4.427, 1.379, 22.766], [9.933, 6.674, 12.674], [5.794, 4.88, 21.296], [4.384, 10.132, 20.808], [4.705, 6.446, 16.757], [1.639, 2.747, 13.953], [1.659, 6.626, 21.004], [1.984, 1.374, 22.816], [9.679, 1.382, 22.754], [5.885, 5.195, 19.218], [0.546, 4.877, 21.287], [1.822, 2.884, 17.886], [7.238, 8.381, 22.817], [1.984, 4.874, 22.817], [8.471, 4.446, 18.369], [0.505, 1.318, 16.024], [0.244, 1.184, 19.081], [4.889, 10.201, 18.633], [0.549, 8.376, 21.285], [4.38, 6.632, 20.81], [0.374, 4.89, 19.191], [8.831, 8.418, 18.95], [10.262, 6.633, 17.146], [4.884, 4.733, 15.648], [6.714, 9.993, 17.739], [10.04, 3.106, 18.542], [0.549, 1.376, 21.284], [7.24, 1.379, 22.816], [3.542, 9.626, 17.06], [10.462, 3.753, 16.495], [9.221, 10.31, 18.38], [7.036, 9.048, 16.042], [1.984, 8.378, 22.816], [0.454, 9.502, 17.623], [6.908, 6.629, 21.006], [1.662, 10.127, 20.999], [4.454, 6.424, 18.741], [8.903, 9.92, 16.268], [7.394, 3.316, 15.467], [9.677, 4.882, 22.762], [1.865, 0.492, 17.44], [9.679, 8.378, 22.757], [8.385, 6.628, 22.389], [4.379, 3.135, 20.811], [9.632, 6.631, 20.8], [7.237, 4.879, 22.819], [3.13, 3.126, 22.395], [8.385, 10.128, 22.386], [5.796, 1.379, 21.294], [9.635, 10.13, 20.8], [3.131, 10.126, 22.392], [5.284, 8.428, 15.032], [1.522, 5.444, 17.652], [1.496, 8.218, 15.257], [3.319, 7.87, 15.977], [3.131, 6.626, 22.395], [5.797, 8.38, 21.294], [3.913, 2.922, 18.747], [5.54, 1.519, 19.214], [4.88, 3.529, 17.166], [7.935, 6.455, 13.199], [8.519, 7.832, 14.746], [8.708, 1.767, 17.661], [5.282, 8.287, 19.207], [3.865, 6.506, 14.321], [8.829, 2.13, 15.483], [6.138, 7.383, 12.698], [8.362, 6.415, 18.627], [3.162, 0.969, 18.84], [1.712, 2.961, 15.795], [4.644, 3.189, 14.38], [4.77, 1.359, 14.435], [2.569, 4.706, 15.987], [3.118, 1.628, 16.034], [8.01, 4.622, 12.364]]}, "run_times": ["melt and quench of 2 cells with the learned potential PET-MAD, 64 runs (158 atoms): 1,996 to 6,061 s each on 4 vCPUs (AMD EPYC, Intel Xeon).", "r²SCAN relaxation, 128 runs (158 atoms): 222 to 3,724 s each on 16 vCPUs (AMD EPYC, Intel Xeon).", "HSE06 single point, 4 runs (158 atoms): 370 to 707 s each on 16 vCPUs (AMD EPYC, Intel Xeon)."]}